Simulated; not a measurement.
{"formula": "AcAlNpO6", "space_group": "P312", "property": "magnetic ground state among collinear orders", "method": {"name": "r²SCAN", "program": "dft", "known_error": "On compounds of Ce, Yb and the actinides in our tests, it told rightly whether a magnet has a net moment or is an antiferromagnet in 29 of 41, and gave moments to 30 of 43 that have no magnetic order."}, "notes": ["The moments are spins alone, and a site's is that within a sphere whose radius is about 0.4 of its atom's shortest bond.", "The values with spin–orbit coupling rest on a further run, with no atom moved and the spins started along c. All the others leave it out. A small change in an actinide's spin doesn't show that the coupling matters little.", "A partly filled 5f shell has several states in r²SCAN, and a calculation can end in one that is up to 0.1 eV per atom above the lowest, with another gap and another ranking of the magnetic orders.", "The moments on neptunium are the spins alone, without the orbital moment, which opposes the spin and is usually as large or larger. The real moments on neptunium, and their order, may be quite different, or they may vanish.", "r²SCAN puts the filled 5f levels of neptunium too high and the empty ones too low, so the real gap may be much wider than r²SCAN's, as it was by 1.5 to 2 eV in our tests of three dioxides.", "With spin–orbit coupling a gap in r²SCAN is usually too narrow, so it needn't be nearer the real one than the gap without."], "caution": "Some of these results are doubtful; see the notes after them.", "values": {"magnetic_order": "ferromagnetic", "kind_of_order_is_decided_in_this_method": false, "net_moment_μB_per_formula_unit": 1.0, "magnetisation_T": 0.089, "site_moments_μB": {"Np": 1.02, "O": -0.04}, "with_spin_orbit": {"sizes_of_spin_moments_μB": {"Np": 0.94}, "net_spin_moment_μB_per_formula_unit": 0.94}, "without_it_on_the_same_k_points": {"sizes_of_spin_moments_μB": {"Np": 1.02}, "net_spin_moment_μB_per_formula_unit": 1.0}, "list_of_orders": [{"order": "spins opposed in 2/3 of the Np–Np pairs at 5.28 Å and all at 5.42 Å", "energy_meV_per_magnetic_atom": -0.2}, {"order": "spins opposed in none of the Np–Np pairs at 5.28 Å and all at 5.42 Å", "energy_meV_per_magnetic_atom": -0.2}, {"order": "parallel spins", "energy_meV_per_magnetic_atom": 0}, {"order": "spins opposed in 2/3 of the Np–Np pairs at 5.28 Å and none at 5.42 Å", "energy_meV_per_magnetic_atom": 0.0}]}, "structure": {"cell": {"a": 5.276, "c": 5.418}, "sites": [["Al", "1a", 0, 0, 0], ["Ac", "1d", "1/3", "2/3", 0.5], ["Np", "1e", "2/3", "1/3", 0], ["O", "6l", 0.3145, 0.028, 0.2022]], "relaxed_in": "r²SCAN", "starting_structure": "a calculated one from the Alexandria database"}, "ground_state": {"method": "r²SCAN", "program": "dft", "energy_above_hull_meV_per_atom": 1}, "notes_on_the_results": {"notes": ["By their coarse meshes of k-points, the list's energies can be several meV off.", "The lowest orders that were compared lie within 1 meV per magnetic atom of each other, so in this method the crystal would order only below about 10 K, if at all, unless other pairs of spins couple more strongly.", "The magnetic order is undecided, since the lowest states are too close to rank with confidence. One of them has opposed spins and no net moment, and the values are for another.", "No state is clearly lower than this one, of those found from five collinear starts. The list's distances and energies, per Np, are from rougher runs with fewer k-points, on the structure relaxed from parallel spins. With the full k-points, and relaxed only where that promised a gain, the best other state lies 0.2 meV per Np lower. That is so slight that parallel spins are shown by convention. The gap depends on the order: in r²SCAN and on the same k-points, another state, with opposed spins and no net moment, has a gap that is 0.10 eV wider. The list leaves out the state without moments, which lies at +631."]}}